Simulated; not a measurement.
{"formula": "MnIn2Zr2S6", "space_group": "C2/m", "property": "lattice thermal conductivity", "of": {"temperature_K": 600}, "method": {"name": "the phonons' Boltzmann equation by relaxation times, with three-phonon and isotope scattering but none by spins, and wave-like tunnelling between branches, on forces from r²SCAN", "program": "The DFT code and phono3py 4.13, with our own scripts for the force constants", "known_error": "In our tests near 300 K, some in PBEsol, crystals that were too anharmonic for this method or had imaginary modes came out at 0.3 to 4 times the measured value."}, "notes": ["The crystal is taken as perfectly ordered, and any mixing of its elements on one kind of site, as in a solid solution, would usually lower the conductivity, and greatly if their masses differ widely.", "The forces are those of the antiferromagnetic state that was calculated, at 0 K. Heat that the spins carry is left out, and so is their scattering of phonons. That scattering would lower the lattice's part, above all where the spins are disordered. In our test at 300 K, MnF₂, MnO and MnTe, and NiO and Fe₂O₃ with a U, came out at 0.7 to 1.4 times their measured conductivities, but Cr₂O₃ at 3.4 times.", "Wavevectors q are in the reciprocal axes of the conventional cell.", "The remaining notes are on the crystal's structure and ground state.", "r²SCAN can choose the wrong magnetic order, or give one to a crystal that really has none."], "caution": "Some of these results are doubtful; see the notes after them.", "values": {"conductivity_W_per_m_K": null}, "structure": {"cell": {"a": 6.409, "b": 11.139, "c": 7.728, "beta": 105.7}, "sites": [["Mn", "2a", 0, 0, 0], ["In", "4h", 0, 0.1645, 0.5], ["Zr", "4g", 0, 0.3334, 0], ["S", "4i", 0.2704, 0, 0.8084], ["S", "8j", 0.2338, 0.1708, 0.1968]], "relaxed_in": "r²SCAN", "starting_structure": "a calculated one from the Alexandria database"}, "ground_state": {"method": "r²SCAN", "program": "dft", "energy_above_hull_meV_per_atom": 40, "magnetic_order": "antiferromagnetic"}, "notes_on_the_results": {"notes": ["The conductivity isn't settled, since the fitted force constants give imaginary phonons, among them one of 10i cm⁻¹ at q = (0, 1/3, 0) (in the Brillouin zone of C2/m), moving the atoms mostly along c, with 94% of its kinetic energy on In, so the crystal may be unstable at 0 K in this method, though the error from the fit or the k-points can be as large in a soft mode.", "With the imaginary modes simply left out, phono3py gives 0.41 W/(m K) at 600 K, as a mean over directions, with principal values from 0.27 to 0.52. That is by relaxation times and tunnelling, and without four-phonon scattering. It may be far off, and counts as no value. In our test in DFT, five real crystals with modes of up to 110i cm⁻¹ came out at 0.3 to 1.9 times their measured conductivities.", "In its harmonic spectrum, by frozen waves, a mode at Γ or on the zone's boundary is too soft, beside the calculation's noise, to be sure of its frequency or that it's real.", "The remaining notes are on the crystal's structure and ground state.", "Without a U, the gap in r²SCAN of a compound with moments on an open d shell can be several times too narrow."]}, "run_times": {"this_property": ["Drawing of randomly displaced supercells: 1 s on 4 vCPUs (Intel Xeon).", "r²SCAN single point, 68 runs (spin-polarised): from 10 s (66 atoms, 3 k-points) to 2.0 min (110 atoms, 2×2×2 k-mesh) on 16 vCPUs (AMD EPYC), summing to 48 min.", "PBEsol+U single point, 4 runs (22 atoms, spin-polarised): from 11 s (12 k-points, light settings) to 16 s (24 k-points) on 4 vCPUs (AMD EPYC), summing to 53 s.", "PBEsol+U single point (22 atoms, 96 k-points, spin-polarised): 11 s on 16 vCPUs (AMD EPYC).", "PBEsol+U search for the lowest filling of the orbitals, 2 runs (22 atoms, 9 k-points, spin-polarised, light settings): 10 to 12 s each on 4 vCPUs (AMD EPYC).", "PBEsol+U relaxation, 2 runs (22 atoms, spin-polarised): 18 s (80 k-points, 2 steps) and 26 s (40 k-points, 7 steps) on 16 vCPUs (AMD EPYC).", "PBEsol+U single point with band energies, 2 runs (22 atoms, 80 k-points, spin-polarised): 25 s (bands at 36 k-points) and 57 s (bands at 105 k-points) on 16 vCPUs (AMD EPYC).", "PBEsol+U DFPT permittivity and Born charges with their ground state (22 atoms, 50 k-points, 108-point k-mesh for the density and further k-points of its own for the field's response, spin-polarised): 5.2 min on 16 vCPUs (AMD EPYC).", "phono3py, harmonic phonons, after a fit of force constants to given forces (11 atoms, 810 q-points): 58 s on 16 vCPUs (AMD EPYC).", "phono3py, phonon Boltzmann transport by relaxation times with three-phonon scattering, after a fit of force constants to given forces (11 atoms, 810 q-points): 4.2 min on 16 vCPUs (AMD EPYC).", "Together these used 16 vCPU-hours."]}}